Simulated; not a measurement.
{"formula": "SnV2O6", "space_group": "P-31m", "property": "Raman spectrum", "method": {"name": "harmonic modes at Γ, from force constants by displacements in r²SCAN", "program": "The DFT code, with our own scripts for the modes and their symmetries", "known_error": "In our tests on 8 metals, half of 23 measured Raman lines were met within 2.1%, but three were 13 to 15% off."}, "notes": ["Only a few kinds of bond are examined in naming a mode's motion, so it may also stretch others.", "The lines' areas aren't calculated.", "The magnetic order has less symmetry than the atoms, and the modes are averaged over its domains, so any splitting that it causes is left out.", "Scattering by magnons is left out.", "The k-points can move a metal's low modes far: in our tests a denser mesh raised one by half in one metal, and made a large imaginary one real in another.", "The values leave out spin–orbit coupling.", "The remaining notes are on the crystal's structure and ground state.", "Without a U, r²SCAN can turn an insulating oxide or halide with moments into a metal.", "r²SCAN can give a metal moments that are too large, or that the real one lacks, and can choose the wrong order."], "caution": "Some of these results are doubtful; see the notes after them.", "values": {"lines_allowed_by_symmetry": 6, "strongest_line_cm-1": null, "strongest_line_percent_of_area": null, "strongest_line_efficiency_1e-9_per_cm_per_sr": null, "total_efficiency_1e-9_per_cm_per_sr": null, "lines": [{"frequency_cm-1": 280, "symmetry": "Eg", "kinetic_energy_and_motion": "O 76%, V 24%"}, {"frequency_cm-1": 377, "symmetry": "Eg", "kinetic_energy_and_motion": "V 69%, O 31%"}, {"frequency_cm-1": 438, "symmetry": "A1g", "kinetic_energy_and_motion": "O 100%"}, {"frequency_cm-1": 479, "symmetry": "Eg", "kinetic_energy_and_motion": "O 97%; stretches V–O"}, {"frequency_cm-1": 595, "symmetry": "Eg", "kinetic_energy_and_motion": "O 97%; stretches V–O"}, {"frequency_cm-1": 736, "symmetry": "A1g", "kinetic_energy_and_motion": "O 100%; stretches V–O"}], "optical_modes_by_where_symmetry_allows_them": {"Raman": "2A1g + 4Eg", "infrared": "3A2u + 4Eu", "neither Raman nor infrared": "A1u + 2A2g"}}, "structure": {"cell": {"a": 4.873, "c": 4.545}, "sites": [["Sn", "1a", 0, 0, 0], ["V", "2d", "1/3", "2/3", 0.5], ["O", "6k", 0.3454, 0, 0.2658]], "relaxed_in": "r²SCAN", "starting_structure": "a calculated one, made by putting other elements into a structure from the Materials Project or the Crystallography Open Database and relaxing it with the learned potential PET-OMat"}, "ground_state": {"method": "r²SCAN", "program": "dft", "energy_above_hull_meV_per_atom": 52, "magnetic_order": "ferromagnetic"}, "notes_on_the_results": {"notes": ["In r²SCAN the crystal has no gap, so any laser would be in resonance.", "Its harmonic spectrum, by frozen waves, has a mode of 445i cm⁻¹ at M, so the crystal may distort at 0 K, and all of this is for the undistorted structure. r²SCAN can invent an imaginary mode in a magnetic metal: in our test it gave a stable ferromagnet (hcp Co) a large one, in two programs.", "The remaining notes are on the crystal's structure and ground state.", "A distortion to a lower symmetry strains the crystal by up to 1.2% and shifts atoms by up to 0.06 Å, which is averaged out in the structure that is given."]}, "run_times": {"this_property": ["r²SCAN finite-difference Γ-point phonons with their ground state (9 atoms, 960 k-points, spin-polarised): 12 min on 16 vCPUs (AMD EPYC)."]}}